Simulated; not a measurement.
{"title": "A matched pair for the selective deposition of W: WF₆, with SiMe₃(NMe₂) as the inhibitor, on W(110) and on Si₃N₄", "precursor": "WF₆ [tungsten hexafluoride]", "inhibitor": "SiMe₃(NMe₂) [(dimethylamino)trimethylsilane]", "co-reactant": "H₂ [hydrogen]", "series": ["Selective deposition: each precursor, after SiMe₃(NMe₂) [(dimethylamino)trimethylsilane], on two surfaces. The first is bare W(110), and the second is amorphous Si₃N₄ with 4.3 NH₂ and 4.3 NH per nm²", "Selective deposition: WF₆ [tungsten hexafluoride], after each inhibitor, on two surfaces. The first is bare W(110), and the second is amorphous Si₃N₄ with 4.3 NH₂ and 4.3 NH per nm²"], "method": "Plane-wave PAW DFT, on periodic slabs. Learned potentials quenched any glass and proposed the poses and paths, and r²SCAN+rVV10 refined the lowest, so it gives the structures, bond lengths and charges. The other functionals' energies are single points on those structures, with hybrids only where the slab has a gap. A lower pose or path may exist, and only a few sorts of first reaction were searched. On a layer those were up to three sorts at what is left of the surface, and one attack on the inhibitor.", "known_errors": "Such calculations failed our test of whether they predict a measured selectivity. A kinetic rule, which we fixed beforehand, turned their energies into a call of growth on one surface, on the other, or with no selectivity. It was right for 22 of 50 published cases (44%), where always saying “no selectivity” is right for 25. Of the 25 selective cases it got 6 and had 3 backwards, and it called 9 of the other 25 selective. Where all the functionals agreed it was right for 19 of 38. On 24 further cases it got 11, as does that same guess. This tests the slabs, the energies and that rule together, and says nothing of any one energy's accuracy. The simpler comparisons of rates that are given here weren't tested themselves, and neither they nor the methods' agreement should be read as a forecast of whether or where a film grows. Each surface is one small, ideal patch, which is taken to stay as it is. A rate is that of the most reactive site that was found, however scarce, so a face with few such sites can seem as reactive as one with many. Steps, grain boundaries, dirt, later reactions, the precursor's decomposition in the gas and the growth of nuclei are left out, so a ratio of first steps' rates isn't a film's selectivity. This method's transition states missed our check against measurements: r²SCAN+rVV10 put 18 of 19, mostly of small molecules on silicon and metals, lower against the gas than experiments do, and was off by 0.38 eV on average (76% of their mean size, or 3.7 decades in a rate at 250 °C), and rev-vdW-DF2 by 0.30 eV (59%). A second check judged r²SCAN+rVV10's mean errors by pass marks that we fixed beforehand. Its measurements are mostly of small molecules, and its desorptions mostly of weakly bound ones, near 200 K. The 55 free-energy barriers to desorption from metals were 22% off, mostly too high, which passes, but is no better than guessing one value for all (rev-vdW-DF2 was 30% off, mostly too low, and misses). Without Au and Ag r²SCAN+rVV10's error is 32%, which would miss. The 31 on bare oxides and graphite were 18% off, which passes (rev-vdW-DF2 was 29% off, and misses). The 20 prefactors of desorption were 1.5 decades off, mostly too high, which only just passes, but is no better than guessing one value for all. The 16 free-energy barriers to a first reaction on metals were 26% off, mostly too low, which misses (rev-vdW-DF2 was 26% off, mostly too low, and misses). The 14 free-energy barriers to a layer's decomposition on metals were 51% off, mostly too high, which misses, and is no better than guessing one value for all (rev-vdW-DF2 was 50% off, and misses). The worst was four times too high, in a perfect layer that left its fragments no free site, and 3 more layers gave no value. The 10 chances that a precursor reacts at a collision were 4.2 decades off, too high in 8, which misses, and is no better than guessing one value for all (rev-vdW-DF2 was 4.0 decades off, too high in 8, and misses). About half of those references are our estimates from the dose that saturates a face, whereas the calculation is for its best site. The 12 chances that H₂ or CH₄ reacts at a collision with a metal were 1.6 decades off, too high in 12, which passes (rev-vdW-DF2 was 1.0 decades off, too high in 10, and passes). The 43 full layers' densities were 27% off, which misses. On metals the outcome was right for 42 of 43 molecules that react on heating, and 18 of 27 that leave whole, which misses. Another 5 of its slowest cases hadn't ended. No rate was checked for a precursor of Mo, Ru or Hf, on a native oxide, or for any precursor on a layer. The Si₃N₄ slab isn't in its lowest form. The values here count from the slab as it was prepared, unless they say otherwise.", "definitions": "Energies are electronic ones, in eV, with no zero-point term. A binding energy, a top and a reaction energy count from the surface and the molecule apart, and are negative where they lie lower. A reaction's top is its highest saddle, or what stands in for one, and its products may lie higher still. Its barrier is that top above the whole molecule's bound state, as it's given. No barrier was searched between that state and the gas or a path's start, so the desorption barrier is taken as the binding's size. A reaction's values are those of the site where its path was followed, and its product may lie lower at another. A table of the fastest reaction's rates takes each method's own fastest at each temperature. But on a layer each reaction's way in from the gas was followed too, and gives the top where it's the harder step. A layer's loss counts from the intact layer, with any co-reactant apart. It's that of one of the better-held molecules, so a weaker one may go sooner, and the last ones later. A method that has no value for it is given r²SCAN+rVV10's in the fates. Those and the uptakes are a freshly dosed layer's, before any co-reactant. A star marks what is bound to the surface, and ·H a molecule or ligand that has taken up a hydrogen.", "rates": {"about": "Rates are by transition-state theory, from each named method's energies on r²SCAN+rVV10's structures, with a value for each temperature. The spread is the range of the methods' logarithms. rev-vdW-DF2 and optB88-vdW are close kin, so their agreement shows little. Gases are ideal, with their translation, rigid rotation, symmetry number and spin. Calculated vibrations are r²SCAN+rVV10's harmonic ones, of the whole molecule and of the surface's light atoms that it engages. A small imaginary one counts as real, and any under 50 cm⁻¹ is raised to that. Vibrations from the clean face are r²SCAN+rVV10's harmonic ones for the same sort of state without the inhibitor, so they leave out any entropy that crowding takes. Estimated vibrations come from a rule of ours, which turns a gas's rigid motions into soft vibrations and is fitted to calculated ones, so their prefactors are only typical ones. On 919 calculated states, most of them outside that fit, it misses the free energy's thermal part by 12% on average (about 13-fold in a rate at 280 °C), and by far more with bulky ligands, so it's shifted to match a like calculated state where there is one. Every site is taken to cover 0.2 nm², to match the calculated one, to ignore its neighbours and to trap each molecule that strikes it while it's empty. Desorption follows from that by detailed balance. “At once” marks a constant over kT/h, about 10¹³ s⁻¹, where this theory fails and no spread is given. A reaction's rate is how fast an unreacted site is converted for good, if that were its only reaction. A product can fall back until its by-product leaves, or until a further step uses it up, which is assumed to take a second. Only the time that a site spends unreacted is counted, unless a reaction's note says otherwise, so a rate can exceed that step's. A reaction with no barrier, whose product lies below the bound molecule, is taken straight from the gas, with no wait as that molecule, so its rate is an upper limit. A layer's group that leaves as a molecule counts as lost only once it's in the gas. An H atom that splits off an arriving molecule on a metal is assumed not to return. The rate includes the wait for a molecule, so it can't exceed the collisions, and methods that all reach that limit may still differ on the barrier. Tunnelling, other conformers and a weakly bound molecule's free gliding are left out, so the spread isn't the whole error. These are single steps on an ideal face, and not rates of growth.", "celsius": [250, 400, 550], "pressures_Pa": {"precursor": 10, "inhibitor": 100, "co-reactant": 100}}, "surfaces": {"W(110)": {"is": "bare W(110)", "work_function_eV": {"r²SCAN+rVV10": 4.99}}, "Si₃N₄": {"is": "amorphous Si₃N₄ with 4.3 NH₂ and 4.3 NH per nm²", "note": "This is one patch of 1.2 nm² of one glass, whose sites differ from each other and from other patches'. Its top has tetrahedra that share an edge, which may be unusually reactive.", "slab's_band_edges_from_the_vacuum_eV": {"r²SCAN+rVV10": {"highest_filled": -4.53, "lowest_empty": -0.76}, "HSE06-D3(BJ)": {"highest_filled": -5.15, "lowest_empty": -0.75}}}}, "precursor_on_the_clean_surfaces": {"W(110)": {"cell": "1.13 nm², 64 atoms before the gas, 3×3 k-points and 570 eV", "doubts": ["Some of these results are doubtful; see the notes after them."], "whole_molecule": {"held_by": "3 bonds between its F and the face's W and 3 bonds between its W and the face's W", "shortest_distances_Å": {"its F to the face's W": 2.09, "its W to the face's W": 2.84}, "its_most_stretched_bond": "W–F, by 12%", "bader_charge_of_the_bound_molecule_e": -1.28, "binding_energy_eV": {"r²SCAN+rVV10": -2.19, "rev-vdW-DF2": -1.66, "optB88-vdW": -1.75, "spread": "0.53 eV (24%)"}, "vibrations": "calculated", "desorption": {"log10_prefactor_per_second_at_400_C": 16.7, "log10_rate_constant_per_second": {"r²SCAN+rVV10": [-3.2, 1.3, 4.1], "rev-vdW-DF2": [2.0, 5.3, 7.4], "optB88-vdW": [1.1, 4.6, 6.8], "spread": [5.2, 4.0, 3.3]}}}, "fastest_reaction_by_r²SCAN+rVV10_at_400_C": {"equation": "WF₆ → WF₅* + F* (one of its paths)", "sort": "scission of its W–F bond", "lengths_at_its_top_Å": {"W–F, parting": 2.1}, "bader_charge_of_the_gas's_atoms_at_its_end_e": -2.07, "vibrations": "calculated", "log10_prefactor_per_second_at_400_C": 12.3}, "other_reactions": [{"equation": "WF₆ → WF₅* + F* (one of its paths)", "notes_on_the_results": {"doubts": ["At 400 °C its product mostly falls back."]}}], "notes_on_the_results": {"doubts": ["The search for poses also met a reacted state (WF₆ → WF₄* + F* + F*) at about -4.1 eV in r²SCAN+rVV10, below the bound molecule and every product on the surface that is given. No path to it is given, so the molecule may be held more firmly than these values and rates suggest."]}}, "Si₃N₄": {"cell": "1.16 nm², 105 atoms before the gas, 1×1 k-points and 570 eV", "doubts": ["Some of these results are doubtful; see the notes after them."], "whole_molecule": {"held_by": "1 bond between its F and the face's Si, 2 bonds between its W and the face's N and 3 hydrogen bonds between its F and the face's H", "shortest_distances_Å": {"its F to the face's Si": 1.81, "its W to the face's N": 2.18, "its F to the face's H": 2.08}, "its_most_stretched_bond": "W–F, by 23%", "bader_charge_of_the_bound_molecule_e": -0.63, "binding_energy_eV": {"r²SCAN+rVV10": -1.37, "rev-vdW-DF2": -1.05, "optB88-vdW": -1.21, "HSE06-D3(BJ)": -1.27, "ωB97M-V": -1.33, "spread": "0.32 eV (23%)"}, "vibrations": "calculated", "desorption": {"log10_prefactor_per_second_at_400_C": 18.7, "log10_rate_constant_per_second": {"r²SCAN+rVV10": [7.1, 9.7, 11.3], "rev-vdW-DF2": [10.2, 12.1, "at once"], "optB88-vdW": [8.6, 10.9, 12.3], "HSE06-D3(BJ)": [8.1, 10.5, 12.0], "ωB97M-V": [7.4, 10.0, 11.6], "spread": [3.1, 2.4, null]}}}, "fastest_reaction_by_r²SCAN+rVV10_at_400_C": {"equation": "N–H* + WF₆ → N–WF₅* + HF", "doubts": ["Some of these results are doubtful; see the notes after them."], "sort": "exchange of its F with the face's N–H", "lengths_at_its_top_Å": {"N–H, parting": 3.68, "W–F, parting": 3.58, "W–N, forming": 1.92}, "reaction_energy_with_the_by_product_in_the_gas_eV": {"r²SCAN+rVV10": -0.14, "rev-vdW-DF2": -0.11, "optB88-vdW": -0.24, "HSE06-D3(BJ)": -0.44, "spread": "0.33 eV (236%)"}, "desorption_barrier_of_the_by_product_eV": {"r²SCAN+rVV10": 0.35, "rev-vdW-DF2": 0.28, "optB88-vdW": 0.32, "HSE06-D3(BJ)": 0.27, "spread": "0.08 eV (23%)"}, "vibrations": "calculated", "log10_prefactor_per_second_at_400_C": 15.9, "notes_on_the_results": {"doubts": ["Its saddle is very loose, or another motion's."]}}, "other_reactions": [{"equation": "WF₆ → WF₅* + F*, opening one of the face's Si–N bonds", "doubts": ["Some of these results are doubtful; see the notes after them."], "notes_on_the_results": {"doubts": ["At 400 °C its product mostly falls back.", "Its top has no imaginary vibration among the atoms that were moved, so it's very flat, or needs more of the face to move.", "One of its bonds parts where no saddle was located, so its saddle is that of another stage."]}}], "notes_on_the_results": {"doubts": ["The bound molecule has a bond far longer than in the gas (W–F, by 23%), so it's only loosely called whole."]}}}, "inhibitor_on_the_clean_surfaces": {"W(110)": {"cell": "1.13 nm², 64 atoms before the gas, 3×3 k-points and 510 eV", "whole_molecule": {"held_by": "1 bond between its N and the face's W", "shortest_distances_Å": {"its N to the face's W": 2.41}, "its_most_stretched_bond": "Si–N, by 6%", "bader_charge_of_the_bound_molecule_e": -0.08, "binding_energy_eV": {"r²SCAN+rVV10": -1.38, "rev-vdW-DF2": -1.11, "optB88-vdW": -1.14, "spread": "0.27 eV (20%)"}, "vibrations": "calculated", "desorption": {"log10_prefactor_per_second_at_400_C": 18.8, "log10_rate_constant_per_second": {"r²SCAN+rVV10": [6.2, 9.0, 10.8], "rev-vdW-DF2": [8.8, 11.1, 12.5], "optB88-vdW": [8.6, 10.9, 12.3], "spread": [2.6, 2.1, 1.7]}}}, "fastest_reaction_by_r²SCAN+rVV10_at_400_C": {"equation": "SiMe₃(NMe₂) → C₅H₁₄NSi* + H*, by C–H scission", "doubts": ["Some of these results are doubtful; see the notes after them."], "sort": "scission of one of its C–H bonds", "lengths_at_its_top_Å": {"C–H, parting": 1.39}, "bader_charge_of_the_gas's_atoms_at_its_end_e": -1.13, "vibrations": "calculated", "log10_prefactor_per_second_at_400_C": 12.1, "notes_on_the_results": {"doubts": ["By r²SCAN+rVV10 at 400 °C its H could return within a second, so its rate holds only if that H is carried off.", "Its reaction energy is that of a lower form of the product, to which no way was calculated."]}}, "other_reactions": [{"equation": "SiMe₃(NMe₂) → SiMe₃* + NMe₂*", "doubts": ["Some of these results are doubtful; see the notes after them."], "notes_on_the_results": {"doubts": ["No path was found.", "On its path the molecule comes near its periodic image, so the values include that contact."]}}]}, "Si₃N₄": {"cell": "1.16 nm², 105 atoms before the gas, 1×1 k-points and 510 eV", "whole_molecule": {"held_by": "1 hydrogen bond between its N and the face's H", "shortest_distances_Å": {"its N to the face's H": 2.12}, "bader_charge_of_the_bound_molecule_e": 0.01, "binding_energy_eV": {"r²SCAN+rVV10": -0.71, "rev-vdW-DF2": -0.63, "optB88-vdW": -0.85, "HSE06-D3(BJ)": -0.76, "ωB97M-V": -0.79, "spread": "0.22 eV (31%)"}, "vibrations": "calculated", "desorption": {"log10_rate_constant_per_second": {"r²SCAN+rVV10": [12.0, "at once", "at once"], "rev-vdW-DF2": [12.8, "at once", "at once"], "optB88-vdW": [10.7, 12.2, 13.1], "HSE06-D3(BJ)": [11.5, 12.9, "at once"], "ωB97M-V": [11.3, 12.7, "at once"], "spread": [2.1, null, null]}}}, "fastest_reaction_by_r²SCAN+rVV10_at_400_C": {"equation": "N–H* + SiMe₃(NMe₂) → N–SiMe₃* + HNMe₂", "sort": "exchange of its NMe₂ with the face's N–H", "lengths_at_its_top_Å": {"N–H, parting": 1.58, "H–N, forming": 1.1, "Si–N, forming": 2.41}, "reaction_energy_with_the_by_product_in_the_gas_eV": {"r²SCAN+rVV10": -0.42, "rev-vdW-DF2": -0.34, "optB88-vdW": -0.43, "HSE06-D3(BJ)": -0.54, "ωB97M-V": -0.44, "spread": "0.20 eV (48%)"}, "desorption_barrier_of_the_by_product_eV": {"r²SCAN+rVV10": 0.5, "rev-vdW-DF2": 0.45, "optB88-vdW": 0.59, "HSE06-D3(BJ)": 0.53, "ωB97M-V": 0.55, "spread": "0.14 eV (28%)"}, "vibrations": "calculated", "log10_prefactor_per_second_at_400_C": 11.4}}}, "inhibitor_layers": {"W(110)": {"form": "a layer of SiC₅H₁₄N from SiMe₃(NMe₂), held by C–W and N–W bonds (SiMe₃(NMe₂) → SiC₅H₁₄N* + ½ H₂)", "molecules_in_the_cell": 3, "molecules_per_nm2": 2.0, "height_Å": 5.4, "bonds_to_the_face": {"Si–W": {"for_each_molecule": 0.3, "mean_Å": 3.18}, "C–W": {"for_each_molecule": 2.3, "mean_Å": 2.36}, "N–W": {"for_each_molecule": 1.0, "mean_Å": 2.4}}, "share_of_the_face_hidden_from_above": 0.84, "widest_opening_from_above_Å": 1.4, "widest_opening_with_one_missing_Å": 7.0, "energy_of_adding_the_first_eV": {"r²SCAN+rVV10": -1.63, "rev-vdW-DF2": -1.39, "optB88-vdW": -1.34, "spread": "0.29 eV (18%)"}, "loss_by_heat": {"equation": "C₅H₁₄NSi* → CH₂* + C₄H₁₂NSi*", "doubts": ["Only the scission of one of each molecule's Si–C bonds was searched. Its other bonds may part far sooner.", "Some of these results are doubtful; see the notes after them."], "vibrations": "calculated and estimated", "log10_rate_of_crossing_its_top_per_molecule_per_second": {"r²SCAN+rVV10": [11.0, 11.4, 11.6], "rev-vdW-DF2": [10.9, 11.2, 11.5], "optB88-vdW": [10.2, 10.7, 11.1], "spread": [0.8, 0.7, 0.5]}, "notes_on_the_results": {"doubts": ["By r²SCAN+rVV10 at 400 °C its product mostly falls back, so its rate of crossing is an upper limit on its decomposing by this path.", "In C₅H₁₄NSi* → CH₂* + C₄H₁₂NSi* nothing was followed to the gas. Its products lie where the path ended, which may be far above their lowest places. So the molecule may decompose nearly as fast as it crosses that top."]}}, "loss_by_H₂": {"equation": "C₅H₁₄NSi* + H₂ → SiMe₃(NMe₂) + H*", "doubts": ["Some of these results are doubtful; see the notes after them."], "reaction_energy_with_the_by_product_in_the_gas_eV": {"r²SCAN+rVV10": 0.5, "rev-vdW-DF2": 0.46, "optB88-vdW": 0.57, "spread": "0.11 eV (22%)"}, "vibrations": "calculated", "log10_rate_per_molecule_per_second": {"r²SCAN+rVV10": [-1.5, 1.7, 2.7], "rev-vdW-DF2": [-0.5, 2.0, 2.6], "optB88-vdW": [-0.6, 2.2, 2.9], "spread": [1.0, 0.5, 0.3]}, "notes_on_the_results": {"doubts": ["Its path passes through a minimum at -1.58 eV in r²SCAN+rVV10, and its rate includes the wait there, with another state's vibrations standing in for that minimum's.", "Its saddle is very loose, or another motion's.", "The layer is crowded, in that its weakest molecule gains 0.3 eV less than a lone one in r²SCAN+rVV10. Any one molecule's loss can relieve that, so a fast loss may only thin the layer."]}}}, "Si₃N₄": {"no_layer": "No layer was built, since by r²SCAN+rVV10 the whole molecule leaves within a second even at 100 °C, and no reaction that was found would leave a lasting product within an hour at 1 kPa and up to 400 °C."}}, "comparison": {"about": "These are calculated steps on ideal slabs, and no forecast of whether or where a film grows, even where the methods agree. A rule that we built on such steps called 22 of 50 published cases of selective deposition rightly (44%), where always saying “no selectivity” gets 25. What follows comes from the same states as the rates above. The precursor's uptake is how often an empty site gains it for at least a second. Where the bound molecule stays that long, every collision is assumed to count, less any that a calculated saddle before that state turns back. Otherwise it's the collisions times the chance of its likeliest reaction that leaves its central atom there. It has a range where a product can fall back or carry that atom off, or where the whole molecule, if it ignored its neighbours, would fill most sites but leaves within a second, as the further step that uses that state up takes a second or no time. Where r²SCAN+rVV10 has a by-product leave within that second, its calculated exit is the further step, and gives no range. By our own criterion the inhibitor stays where a lone molecule takes the layer's form within 100 s at 100 Pa, and then can't return to the gas within a second. A form that loses an H to a metal, or an acidic one to a bare metallic nitride's N or a metal's adsorbed O (whose hop to the metal is assumed), stays instead unless it's over 0.2 eV uphill in free energy, with that H adsorbed or gone as H₂ at 0.1 Pa, and always where we lack the H's energy. The layer is then taken to be complete, unless heat removes one of its molecules, or takes one over the top of a scission on a metal (other than a β hydrogen's), within a second, which may only thin it, and the precursor then has no rate. Nor has it where a form that wouldn't last crosses such a top, or loses one of two fragments other than H, sooner than it returns to the gas. Otherwise, where no form stays the surface is taken to be clean, though a few molecules may still break there, and where only another form does, whose layer wasn't calculated, the precursor has no rate. A layer is full by our own cut-off on what a further molecule gains, and a missing molecule's site is as it was before the inhibitor came. Further bonds, cross-links and reactions of a molecule's leftover ligands are left out, and only a few sorts of loss were searched. A form that has given off a by-product is assumed not to return, though on a hydroxylated oxide it might, by taking a neighbouring OH's proton.", "the_inhibitor's_fate": {"W(110)": {"note": "These leave out a possible way of decomposing, which wasn't searched.", "r²SCAN+rVV10": ["thins or decomposes", "thins or decomposes", "thins or decomposes"], "rev-vdW-DF2": ["thins or decomposes", "thins or decomposes", "thins or decomposes"], "optB88-vdW": ["thins or decomposes", "thins or decomposes", "thins or decomposes"]}, "Si₃N₄": {"r²SCAN+rVV10": ["reacts too slowly to stay", "reacts too slowly to stay", "reacts too slowly to stay"], "rev-vdW-DF2": ["reacts too slowly to stay", "reacts too slowly to stay", "reacts too slowly to stay"], "optB88-vdW": ["reacts too slowly to stay", "reacts too slowly to stay", "reacts too slowly to stay"], "HSE06-D3(BJ)": ["reacts too slowly to stay", "reacts too slowly to stay", "reacts too slowly to stay"], "ωB97M-V": ["reacts too slowly to stay", "reacts too slowly to stay", "reacts too slowly to stay"]}}, "log10_of_the_precursor's_uptake_on_W(110)_over_that_on_Si₃N₄": {"without the inhibitor": {"r²SCAN+rVV10": [0.2, 0.5, 0.8], "rev-vdW-DF2": [0.7, 1.2, 1.4], "optB88-vdW": [0.0, 0.3, 0.5], "spread": [0.7, 0.9, 0.9]}}, "at_400_C": {"the inhibitor": "By r²SCAN+rVV10, on W(110) the inhibitor thins or decomposes, and on Si₃N₄ it reacts too slowly to stay. On W(110) the layer's form lasts only if the H that it loses is carried off. On W(110) heat breaks up a better-held molecule of the layer in very roughly 10^-11 s (C₅H₁₄NSi* → CH₂* + C₄H₁₂NSi*, -0.3 eV), though its fragments may rejoin. What that leaves can differ from the calculated gap. On W(110) H₂ removes a better-held molecule of the layer in very roughly 10^-2 s (C₅H₁₄NSi* + H₂ → SiMe₃(NMe₂) + H*, +0.5 eV), which may only thin it, as it's crowded. What that leaves can differ from the calculated gap.", "without the inhibitor": "By r²SCAN+rVV10, on W(110) the precursor is taken up by reacting (WF₆ → WF₅* + F* (one of its paths)), at about 10^4 s⁻¹. On Si₃N₄ the precursor is taken up by reacting (N–H* + WF₆ → N–WF₅* + HF), at about 10^4 s⁻¹. Its calculated uptake is within tenfold on the two by r²SCAN+rVV10 and optB88-vdW, but at least tenfold faster on W(110) by rev-vdW-DF2. It's over 1 s⁻¹ on both by all 3 methods."}}, "run_times": {"about": "Measured hours of all the calculations that this pair draws on, most of which other records share. A card is a GPU.", "programs": ["dft", "dft", "PET-MAD-S 1.6.0", "simple-dftd3 1.7"], "r²SCAN+rVV10": {"core_hours": 2105.4}, "rev-vdW-DF2": {"core_hours": 202.41}, "optB88-vdW": {"core_hours": 174.44}, "HSE06-D3(BJ)": {"core_hours": 4.52, "card_hours": 0.04}, "ωB97M-V": {"core_hours": 10.1, "card_hours": 0.06}, "searches, and other runs": {"core_hours": 422.78, "card_hours": 0.17}}}